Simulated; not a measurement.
{"formula": "C28H32CdN2O4P2S4", "space_group": "P-1", "property": "Bader charges", "method": {"name": "r²SCAN+rVV10, with Bader's analysis of the density", "program": "our DFT code", "known_error": "In our tests on over 100 crystals, our DFT code's and VASP's mean charges of an element differed by 0.01 e in the median, and by about 0.3 e at most, in perchlorates, where our DFT code's match a calculation with all the electrons."}, "notes": ["Sites are numbered by element in the order of the structure's list, and are given only where an element's atoms differ by 0.05 e or more.", "A Bader charge is not an oxidation state: in a salt it's usually smaller, and in an alloy it also counts how the atoms share the space.", "Our own script averages the atoms' charges, and gives any maximum of the density on a bond between two like atoms of a non-metal or metalloid to those atoms.", "The remaining notes are on the crystal's structure and ground state.", "The gap in r²SCAN+rVV10 is typically 20 to 30% too narrow, by our tests."], "structure": {"cell": {"a": 7.952, "b": 9.931, "c": 10.213, "alpha": 92.29, "beta": 99.37, "gamma": 100.58}, "sites": [["N", "2i", 0.2241, 0.0077, 0.1915], ["H", "2i", 0.0087, 0.9071, 0.3776], ["H", "2i", 0.0971, 0.8211, 0.5978], ["H", "2i", 0.0613, 0.5327, 0.1739], ["H", "2i", 0.1271, 0.6097, 0.339], ["H", "2i", 0.1992, 0.2008, 0.2555], ["H", "2i", 0.2148, 0.6394, 1.0079], ["H", "2i", 0.2372, 0.6372, 0.8392], ["H", "2i", 0.2663, 0.5162, 0.2664], ["H", "2i", 0.3301, 0.5228, 0.9451], ["H", "2i", 0.2656, 0.8145, 0.1446], ["H", "2i", 0.3089, 0.536, 0.5034], ["H", "2i", 0.387, 0.2048, 0.4729], ["H", "2i", 0.3924, 0.4521, 0.7231], ["H", "2i", 0.4425, 0.2824, 0.0981], ["H", "2i", 0.4468, 0.8371, 0.9678], ["H", "2i", 0.4624, 0.8014, 0.3524], ["Cd", "1a", 0, 0, 0], ["C", "2i", 0.0084, 0.2384, 0.4743], ["C", "2i", 0.0588, 0.191, 0.5969], ["C", "2i", 0.0987, 0.3626, 0.439], ["C", "2i", 0.1314, 0.5219, 0.2724], ["C", "2i", 0.1979, 0.2671, 0.6883], ["C", "2i", 0.2604, 0.1142, 0.2822], ["C", "2i", 0.2381, 0.4395, 0.5287], ["C", "2i", 0.2855, 0.3916, 0.6531], ["C", "2i", 0.3038, 0.6266, 0.9395], ["C", "2i", 0.2974, 0.8994, 0.2198], ["C", "2i", 0.3673, 0.1155, 0.4038], ["C", "2i", 0.4065, 0.8923, 0.3385], ["C", "2i", 0.4432, 0.0019, 0.4355], ["C", "2i", 0.4692, 0.7318, 0.9708], ["P", "2i", 0.248, 0.2045, 0.8499], ["O", "2i", 0.0436, 0.3974, 0.3152], ["O", "2i", 0.4448, 0.2855, 0.8954], ["S", "2i", 0.1001, 0.2657, 0.9745], ["S", "2i", 0.2321, 0.001, 0.8344]], "relaxed_in": "r²SCAN+rVV10", "starting_structure": "a measured one from the Crystallography Open Database"}, "values": {"mean_charges_e": {"N": -1.33, "H": 0.06, "Cd": 1.12, "C": 0.12, "P": 2.57, "O": -1.26, "S": -0.92}, "charges_of_unlike_sites_e": {"H1": 0.08, "H2": 0.09, "H3": 0.08, "H4": 0.04, "H5": 0.09, "H6": 0.01, "H7": 0.05, "H8": 0.02, "H9": 0.03, "H10": 0.09, "H11": 0.05, "H12": 0.07, "H13": 0.07, "H14": 0.04, "H15": 0.06, "H16": 0.07, "C1": -0.02, "C2": -0.03, "C3": 0.53, "C4": 0.44, "C5": -0.68, "C6": 0.54, "C7": -0.03, "C8": -0.03, "C9": -0.02, "C10": 0.56, "C11": -0.03, "C12": -0.02, "C13": 0.0, "C14": 0.41, "O1": -1.16, "O2": -1.36}, "mean_basin_volumes_Å3": {"N": 13.7, "H": 6.6, "Cd": 16.1, "C": 10.5, "P": 6.9, "O": 14.4, "S": 32.5}}, "ground_state": {"method": "r²SCAN+rVV10", "program": "our DFT code", "energy_above_hull_meV_per_atom": 193, "magnetic_order": "none"}, "notes_on_the_results": {"notes": ["The basins leave out 4% of the cell, where the density is under 0.001 electrons per bohr³."]}, "run_times": {"this_property": ["Our DFT code, r²SCAN+rVV10 single point with Bader charges (73 atoms, 60 k-points): 68 s on 16 vCPUs (AMD EPYC)."]}}